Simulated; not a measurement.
{"material": "GaN with Mg on 8.33% of the cation sites and Ti on 8.33% of the cation sites, stress-free", "series": ["Wurtzites with 4 Mg on cation sites and 4 Ti on cation sites, in a cell of 48 formula units, stress-free: the host changes", "GaN with n Mg on cation sites and n Ti on cation sites, in a cell of 48 formula units, stress-free: the number n changes", "GaN with 4 X on cation sites and 4 Ti on cation sites, in a cell of 48 formula units, stress-free: the element X changes", "GaN with 4 Mg on cation sites and 4 X on cation sites, in a cell of 48 formula units, stress-free: the element X changes"], "method": "Plane-wave PAW DFT in our DFT code, with static nuclei, in a neutral periodic cell of 48 formula units, Ga40Mg4Ti4N48. Structures were searched with the learned potential PET-MAD, which also proposed the steps, and relaxed on r²SCAN+rVV10's forces at the k-point (¼, ¼, ¼). Values in r²SCAN, PBEsol and LDA are each relaxed again in that functional, on its own lattice, and HSE06's are single points on the r²SCAN+rVV10 structures. Energies, gaps and charges are taken on four k-points that include Γ, after a search for lower electronic states, which also tries spin in the main method, and in the others if the gap is narrow. A gap is between the last filled and the first empty level there, a defect's included. The smooth cutoff is centred at 570 eV, or 510 eV in HSE06. The cell's size and c/a are free, and it keeps its hexagonal shape. The cations are in one fixed quasi-random arrangement. Coordinations are Hoppe's effective ones, with their weighted bond lengths. The dopants' and vacancies' sites aren't searched again in the reversed state, so it can differ in energy. Uniform reversal is a climbing elastic band on which the columns of atoms along c are held in step. The atoms are otherwise free. A barrier is its top over the starting state. That top wasn't tested for a second unstable direction, so a lower way may lie beside it. The polarisation is half the charge that a reversal moves along c, by Berry phases. Those phases, and the images' and the reversed state's energies, are at (¼, ¼, ¼). The steepest slope is the field along c at which the band's own path would run downhill throughout. Nothing is relaxed in a field, so it only estimates the intrinsic coercive field. Real films switch by nuclei and moving walls, at lower fields. The free path holds no atoms, and its barrier depends on the cell's size. It was searched with PET-MAD, on which its way between the saddles rests. The other methods have only the saddle that is highest in the main one.", "known_errors": ["The checks against measurements give mean differences, for r²SCAN+rVV10 unless another method is named. Our marks were set beforehand. A value's is in brackets, and changes between compositions or stresses have to be within 50% of their size, with 80% going the right way.", "The polarisation, against the remanent one of AlScN, AlBN, AlYN, AlGdN, GaScN and ZnMgO films: 7% off on 15 values (mark 10%); the changes are 37% off; 6 of 6 go the right way. This met our marks.", "The steepest slope of a uniform reversal's energy against its polarisation, in stress-free cells, against alloy films' coercive fields: 4.0 times as large on 9 values (mark 50%). This missed our marks. In clamped AlScN it's 6 times. Films switch by nuclei and moving walls.", "That slope's relative changes, against those of coercive fields: the changes are 39% off; 12 of 14 go the right way. This met our marks.", "Barriers have no measured values. Other dopants weren't checked, nor the effects of vacancies.", "VASP's r²SCAN+rVV10 differs by 1% on 6 barriers (of 228 meV per formula unit on average).", "In undoped crystals, on 24 barriers (of 409 meV per formula unit on average), the differences from the RPA are 3% for r²SCAN+rVV10, 4% for r²SCAN, 8% for PBEsol, 4% for LDA and 2% for HSE06.", "The free path is searched twice, the second time harder, and the lower sound one is kept. ", "Our DFT code warns that the Berry phases' mesh is coarse, but 2×2×4 k-points changed 7 polarisations by 0.2% at most.", "Another quasi-random arrangement of the dopants changed 12 uniform barriers by 4% on average, and 19 meV per formula unit at most."], "starting_state": {"r²SCAN+rVV10": {"a_A": 3.204, "c_A": 5.173, "c_over_a": 1.615, "mean_u": 0.379, "least_and_most_buckling_of_a_column_A": [0.57, 0.67], "volume_per_cation_site_A3": 23.0, "by_element": {"Ga": {"coordination": 4.0, "bond_A": 1.945, "bader_charge_e": 1.66}, "Mg": {"coordination": 4.0, "bond_A": 2.045, "bader_charge_e": 1.7}, "Ti": {"coordination": 4.0, "bond_A": 1.928, "bader_charge_e": 2.04}, "N": {"coordination": 3.9, "bond_A": 1.95, "bader_charge_e": -1.7}}}, "gap_eV": {"r²SCAN+rVV10": 2.09, "HSE06": 2.98}}, "uniform_reversal": {"by the layered hexagonal structure": {"motion": "Each buckled layer flattens, and buckles the other way.", "barrier_meV_per_formula_unit": {"r²SCAN+rVV10": 350.9, "r²SCAN": 359.6, "PBEsol": 331.4, "LDA": 341.2, "HSE06": 356.9}, "polarisation_uC_per_cm2": {"r²SCAN+rVV10": 130.9, "r²SCAN": 130.4, "PBEsol": 130.6, "LDA": 133.2}, "steepest_slope_as_a_field_there_and_back_MV_per_cm": {"r²SCAN+rVV10": [33.2, 32.0], "r²SCAN": [33.5, 32.5], "PBEsol": [31.3, 30.3], "LDA": [32.3, 31.0]}, "reversed_state's_energy_meV_per_formula_unit": {"r²SCAN+rVV10": 3.2, "r²SCAN": 3.2, "PBEsol": 3.0, "LDA": 3.0}, "r²SCAN+rVV10": {"anions'_mean_travel_against_the_cations_A": 1.252, "effective_charge_of_an_anion_over_that_travel_e": -3.0, "images": {"charge_switched_uC_per_cm2": [0.0, 6.8, 17.6, 34.5, 59.7, 92.5, 129.5, 167.5, 201.2, 227.0, 244.1, 254.8, 261.7], "energy_meV_per_formula_unit": [0.0, 19.4, 70.5, 145.5, 236.1, 317.7, 351.1, 316.5, 233.7, 143.7, 70.8, 21.7, 3.2], "largest_force_left_eV_per_A": 0.06}}, "top": {"r²SCAN+rVV10": {"a_A": 3.338, "c_A": 4.606, "c_over_a": 1.38, "mean_u": 0.4992, "least_and_most_buckling_of_a_column_A": [0.0, 0.01], "volume_per_cation_site_A3": 22.23, "by_element": {"Ga": {"coordination": 3.7, "bond_A": 1.958, "bader_charge_e": 1.7}, "Mg": {"coordination": 4.2, "bond_A": 2.074, "bader_charge_e": 1.71}, "Ti": {"coordination": 4.2, "bond_A": 1.969, "bader_charge_e": 2.07}, "N": {"coordination": 3.8, "bond_A": 1.966, "bader_charge_e": -1.73}}}, "gap_eV": {"r²SCAN+rVV10": 1.81, "HSE06": 2.72}}}}, "lowest_free_path_found": {"search": "PET-MAD relaxed 10 paths, towards 1 reversed state. The one that was kept, by its r²SCAN+rVV10 top, began as the route by the layered hexagonal structure, taken by single columns. It has 19 high summits in PET-MAD, of which r²SCAN+rVV10 refined 1.", "barrier_meV_per_formula_unit": {"r²SCAN+rVV10": 102.4, "r²SCAN": 97.2, "PBEsol": 95.7, "LDA": 101.9, "HSE06": 93.8}, "r²SCAN+rVV10": {"barrier_eV_per_cell": 4.92, "barrier_over_the_lowest_uniform_one": 0.29, "columns_at_the_top": {"under a fifth of the way": 13, "on their way": 1, "over four fifths of the way": 10}}, "top": {"r²SCAN+rVV10": {"a_A": 3.219, "c_A": 5.237, "c_over_a": 1.627, "mean_u": 0.4826, "least_and_most_buckling_of_a_column_A": [-0.69, 0.68], "volume_per_cation_site_A3": 23.5, "by_element": {"Ga": {"coordination": 3.9, "bond_A": 1.941, "bader_charge_e": 1.67}, "Mg": {"coordination": 3.9, "bond_A": 2.045, "bader_charge_e": 1.7}, "Ti": {"coordination": 4.0, "bond_A": 1.927, "bader_charge_e": 2.04}, "N": {"coordination": 3.9, "bond_A": 1.946, "bader_charge_e": -1.7}}}, "gap_eV": {"r²SCAN+rVV10": 2.09, "HSE06": 2.98}}}, "changes": {"from": "GaN, stress-free", "the barrier to uniform reversal by the layered hexagonal structure, in meV per formula unit": {"r²SCAN+rVV10": -139.3, "r²SCAN": -135.8, "PBEsol": -136.7, "LDA": -145.8, "HSE06": -132.8, "methods_agree_on_the_sign": "yes"}, "the barrier on the lowest free path found, in meV per formula unit": {"r²SCAN+rVV10": -23.8, "r²SCAN": -22.8, "PBEsol": -22.8, "LDA": -24.7, "HSE06": -22.6, "methods_agree_on_the_sign": "yes"}, "the polarisation that reverses by the layered hexagonal structure, in μC/cm²": {"r²SCAN+rVV10": -3.3, "r²SCAN": -3.1, "PBEsol": -3.1, "LDA": -3.4, "methods_agree_on_the_sign": "yes"}}, "r²SCAN+rVV10_structure_at_the_top_by_the_layered_hexagonal_structure": {"cell_A": [[10.015, 0.0, 0.0], [0.0, 11.564, 0.0], [0.0, 0.0, 9.211]], "fractional_positions": {"Ga": "0.0035 0.9984 0.9726; 0.1689 0.2467 0.9712; 0.0005 0.1658 0.2190; 0.1684 0.4143 0.2174; 0.9960 0.9983 0.4673; 0.1646 0.2491 0.4683; 0.9995 0.1665 0.7207; 0.1630 0.4123 0.7210; 0.0020 0.5003 0.9698; 0.1671 0.7527 0.9572; 0.0025 0.6678 0.2203; 0.1677 0.9182 0.2295; 0.9973 0.4997 0.4696; 0.1638 0.7503 0.4829; 0.9989 0.6667 0.7198; 0.1645 0.9205 0.7107; 0.3320 0.9986 0.9721; 0.4970 0.2508 0.9608; 0.3350 0.1665 0.2301; 0.4966 0.4147 0.2167; 0.5024 0.2502 0.4790; 0.3332 0.1626 0.7099; 0.3318 0.5005 0.9514; 0.4983 0.7507 0.9546; 0.5000 0.9192 0.2197; 0.5044 0.7519 0.4856; 0.5027 0.9207 0.7204; 0.8334 0.2516 0.9649; 0.6635 0.1667 0.2102; 0.6689 0.9990 0.4670; 0.8309 0.2475 0.4744; 0.6663 0.1636 0.7293; 0.8360 0.4173 0.7206; 0.6649 0.5006 0.9564; 0.8369 0.7491 0.9694; 0.8330 0.9195 0.2096; 0.6669 0.5000 0.4836; 0.8343 0.7525 0.4705; 0.6733 0.6700 0.7206; 0.8341 0.9186 0.7304", "Mg": "0.3349 0.9990 0.4679; 0.5013 0.4140 0.7241; 0.3326 0.6701 0.7218; 0.6655 0.9997 0.9728", "Ti": "0.3322 0.6664 0.2205; 0.3318 0.4990 0.4862; 0.8330 0.4149 0.2191; 0.6663 0.6666 0.2196", "N": "0.0001 0.0007 0.2190; 0.1664 0.2497 0.2192; 0.9976 0.1664 0.4666; 0.1627 0.4172 0.4654; 0.9988 0.0027 0.7202; 0.1647 0.2484 0.7195; 0.9989 0.1673 0.9723; 0.1678 0.4162 0.9717; 0.0006 0.4982 0.2198; 0.1699 0.7491 0.2207; 0.9985 0.6646 0.4616; 0.1581 0.9126 0.4660; 0.9998 0.5000 0.7190; 0.1579 0.7542 0.7191; 0.0027 0.6649 0.9776; 0.1666 0.9156 0.9738; 0.3329 0.0013 0.2183; 0.4990 0.2513 0.2212; 0.3326 0.1752 0.4708; 0.5005 0.4201 0.4678; 0.3325 0.9971 0.7216; 0.5009 0.2418 0.7183; 0.3333 0.1660 0.9687; 0.4970 0.4202 0.9716; 0.3313 0.5008 0.2307; 0.5004 0.7480 0.2207; 0.3349 0.6667 0.4626; 0.5085 0.9121 0.4649; 0.3240 0.4970 0.7053; 0.5104 0.7521 0.7197; 0.3325 0.6645 0.9776; 0.4927 0.9113 0.9744; 0.6675 0.0012 0.2205; 0.8338 0.2521 0.2190; 0.6676 0.1666 0.4656; 0.8315 0.4159 0.4595; 0.6700 0.0001 0.7180; 0.8334 0.2527 0.7201; 0.6669 0.1762 0.9726; 0.8336 0.4198 0.9797; 0.6652 0.4986 0.2195; 0.8324 0.7496 0.2196; 0.6688 0.6647 0.4582; 0.8334 0.9153 0.4675; 0.6763 0.5054 0.7207; 0.8363 0.7508 0.7198; 0.6667 0.6665 0.9814; 0.8416 0.9117 0.9715"}}, "run_times": ["one route's r²SCAN+rVV10 relaxations and elastic bands in our DFT code, with starts and steps from PET-MAD (96 atoms): 496 s on 8 vCPUs (AMD EPYC).", "a search for paths with PET-MAD, and its r²SCAN+rVV10 saddles in our DFT code, 2 runs (96 atoms): 1,404 to 3,032 s each on 16 vCPUs (AMD EPYC).", "r²SCAN+rVV10 single points in our DFT code, with a search for lower electronic states and Bader charges (96 atoms): 364 s on 16 vCPUs (AMD EPYC).", "the phases, bands and saddle relaxed again in r²SCAN, in our DFT code, with steps from PET-MAD (96 atoms): 387 s on 8 vCPUs (AMD EPYC).", "r²SCAN single points in our DFT code, with a search for lower electronic states (96 atoms): 1,150 s on 16 vCPUs (Intel Xeon).", "the phases, bands and saddle relaxed again in PBEsol, in our DFT code, with steps from PET-MAD (96 atoms): 315 s on 8 vCPUs (AMD EPYC).", "PBEsol single points in our DFT code, with a search for lower electronic states (96 atoms): 86 s on 16 vCPUs (AMD EPYC).", "the phases, bands and saddle relaxed again in LDA, in our DFT code, with steps from PET-MAD (96 atoms): 356 s on 8 vCPUs (AMD EPYC).", "LDA single points in our DFT code, with a search for lower electronic states (96 atoms): 84 s on 16 vCPUs (AMD EPYC).", "HSE06 single points in our DFT code, with a search for lower electronic states (96 atoms): 42 s on one H200.", "r²SCAN+rVV10 single points in our DFT code, with a search for lower electronic states and Berry phases (96 atoms): 241 s on 16 vCPUs (AMD EPYC).", "r²SCAN single points in our DFT code, with a search for lower electronic states and Berry phases (96 atoms): 492 s on 16 vCPUs (AMD EPYC).", "PBEsol single points in our DFT code, with a search for lower electronic states and Berry phases (96 atoms): 182 s on 16 vCPUs (AMD EPYC).", "LDA single points in our DFT code, with a search for lower electronic states and Berry phases (96 atoms): 318 s on 16 vCPUs (Intel Xeon)."]}